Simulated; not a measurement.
{"formula": "Na3Sb", "space_group": "P6_3/mmc", "property": "relaxed structure and ground state", "method": {"name": "r²SCAN+rVV10", "program": "dft", "spin_orbit_shift_from": {"band gap": "r²SCAN+rVV10+SOC", "formation energy": "r²SCAN+rVV10+SOC"}, "in_general": "The crystal is relaxed with density functional theory in a plane-wave PAW code, using r²SCAN+rVV10, with spin. That is r²SCAN, a meta-GGA functional, with the nonlocal rVV10 term for dispersion forces. DFT starts from a learned potential's guess (PET-MAD or PET-OMat) where that lies near the starting structure, and from the starting structure too where the guess goes far. A few collinear magnetic orders are tried wherever a moment survives, and the relaxation keeps the starting symmetry unless such an order lowers it. All this is at 0 K, for perfectly ordered crystals, without zero-point energy, spin–orbit coupling or a Hubbard U."}, "structure": {"cell": {"a": 5.305, "c": 9.436}, "sites": [["Na", "2b", 0, 0, 0.25], ["Na", "4f", "1/3", "2/3", 0.5832], ["Sb", "2c", "1/3", "2/3", 0.25]], "relaxed_in": "r²SCAN+rVV10", "starting_structure": "a measured one from the Crystallography Open Database", "before_relaxation": {"space_group": "P6_3/mmc", "cell": {"a": 5.355, "c": 9.496}, "sites": [["Na", "2b", 0, 0, 0.25], ["Na", "4f", "1/3", "2/3", 0.583], ["Sb", "2c", "1/3", "2/3", 0.25]]}}, "values": {"volume_Å3_per_atom": 28.75, "density_g_per_cm3": 2.75, "formation_energy_eV_per_atom": -0.561, "cohesive_energy_eV_per_atom": 2.11, "band_gap_eV": 0.98, "least_direct_gap_eV": 0.98, "formation_energy_with_spin_orbit_eV_per_atom": -0.561, "band_gap_with_spin_orbit_eV": 0.81, "magnetic_order": "none"}, "measured": ["Measured at an unlisted temperature: a = 5.355 Å and c = 9.496 Å (Zeitschrift für Physikalische Chemie, Abteilung B: Chemie der Elementarprozesse, Aufbau der Materie 37, 323, 1937; COD 1010292). Cells that old were often given in kX units, and so may be 0.2% too short. The relaxed volume is 2.5% smaller. In the measured cell, the relaxed fractional coordinates put every atom within 0.01 Å of its measured place."], "notes_on_the_results": {"notes": ["Relaxed Na₃Sb: space group P6_3/mmc, 8 atoms in the primitive cell, 28.75 Å³ per atom, 2.75 g/cm³", "Neighbours: Na1 has 3 Sb at 3.06 Å and 6 Na at 3.44 Å. Na2 has 4 Sb (1 at 3.14 and 3 at 3.44 Å) and 7 Na (1 at 3.15 and 6 at 3.44 Å). Sb has 11 Na (3 at 3.06, 2 at 3.14 and 6 at 3.44 Å).", "Formation energy: −0.561 eV per atom, from bcc Na (space group Im-3m) and rhombohedral Sb (space group R-3m).", "Magnetism: no moments survive from a start with parallel spins.", "Band gap (r²SCAN+rVV10): 0.98 eV, direct, at Γ.", "Band gap in r²SCAN+rVV10, with spin–orbit coupling: 0.81 eV, against 0.98 eV without it. With it the gap is direct, or nearly so.", "In r²SCAN+rVV10 the coupling hardly changes the formation energy."]}, "run_times": {"this_calculation": ["r²SCAN+rVV10 single point, 3 runs (8 atoms): from 6 s (196 k-points) to 11 s (75 k-points) on 4 vCPUs (Intel Xeon), summing to 26 s.", "r²SCAN+rVV10 relaxation (8 atoms, 108 k-points, 5 steps): 10 s on 4 vCPUs (Intel Xeon).", "r²SCAN+rVV10 single point with band energies, 2 runs (8 atoms, 144 k-points): 9 s (bands at 3 k-points) and 14 s (bands at 64 k-points) on 4 vCPUs (Intel Xeon).", "r²SCAN+rVV10+SOC single point with band energies, 2 runs (8 atoms, 75 k-points): 4 s (with a search for the band edges over many further k-points) and 5 s (bands at 10 k-points) on 16 vCPUs (AMD EPYC).", "Together these used 6.3 vCPU-minutes."]}}